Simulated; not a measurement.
{"formula": "Cs2RuCl6", "space_group": "Fm-3m", "property": "dielectric response", "method": {"name": "r²SCAN+rVV10 finite displacements for the vibrations and the Born charges, by forces and Berry phases, and HSE06 perturbation theory for the electronic permittivity, at 0 K, in its magnetic order and averaged over that order's domains", "program": "dft", "known_error": "In our tests of this method on magnetic insulators in which HSE06 gave a value, most of them with a U, the electronic permittivity was typically 5% from the measured one (12 crystals, whose mean errors reached 10%), and the static one typically 7% (15, many measured at room temperature, whose mean errors reached 21%), but no tested crystal had a moment on a 4d or 5d metal."}, "notes": ["Perturbation theory here doesn't take r²SCAN with spin, so the electronic permittivity is HSE06's, on the same structure.", "The indices and the reflectance, at normal incidence, hold well below the gap and above the vibrations, and the polarisability is by Clausius and Mossotti's relation.", "Tensors have x along a and y in the plane of a and b, and a Born tensor is that of the atom at its site's listed position, with a row for each direction of the field.", "The listed frequencies are harmonic, at Γ and transverse, with each degenerate set given once. Stability away from Γ wasn't calculated.", "The remaining notes are on the crystal's structure and ground state.", "Without a U, the gap in r²SCAN+rVV10 of a compound with moments on an open d shell can be several times too narrow.", "r²SCAN+rVV10 can choose the wrong magnetic order, or give one to a crystal that really has none."], "caution": "Some of these results are doubtful; see the notes after them.", "structure": {"cell": {"a": 10.119}, "sites": [["Cs", "8c", 0.25, 0.25, 0.25], ["Ru", "4a", 0, 0, 0], ["Cl", "24e", 0.2316, 0, 0]], "relaxed_in": "r²SCAN+rVV10", "starting_structure": "a calculated one from the Materials Cloud three-dimensional crystals database, as copied in the data set Massive Atomic Diversity"}, "values": {"static_permittivity": 5.12, "electronic_permittivity": 3.22, "ionic_permittivity": 1.89, "refractive_index": 1.8, "principal_refractive_indices": [1.796, 1.796, 1.796], "birefringence": 0.0, "reflectance_below_the_gap": 0.081, "electronic_polarisability_Å3_per_formula_unit": 26.3, "static_permittivity_tensor": [[5.12, 0, 0], [0, 5.12, 0], [0, 0, 5.12]], "electronic_permittivity_tensor": [[3.22, 0, 0], [0, 3.22, 0], [0, 0, 3.22]], "born_charges_e": [{"site": "Cs", "mean": 1.32}, {"site": "Ru", "mean": 3.01}, {"site": "Cl", "mean": -0.94, "tensor": [[-1.72, 0, 0], [0, -0.55, 0], [0, 0, -0.55]]}], "infrared_active_frequencies_cm-1": [77, 188, 318], "permittivity_that_each_adds": [1.31, 0.09, 0.49], "other_optical_frequencies_cm-1": [58, 81, 142, 177, 256, 326], "highest_polar_longitudinal_frequency_cm-1": 342}, "ground_state": {"method": "r²SCAN+rVV10", "program": "dft", "energy_above_hull_meV_per_atom": 0, "magnetic_order": "antiferromagnetic"}, "notes_on_the_results": {"notes": ["Of the 1.89 that the ions add to the mean permittivity, 1.31 comes from the vibration at 77 cm⁻¹ (kinetic energy 53% Cs, 26% Cl and 21% Ru) and 0.49 from that at 318 cm⁻¹ (57% Cl and 43% Ru). The polar vibrations' mean frequency, weighted by what each adds and taken over inverse squares, is 91 cm⁻¹.", "The lowest optical vibration's kinetic energy is 97% Cs, and the highest one's 100% Cl.", "Where the gap without exact exchange is narrow or closed, as it is here, HSE06's electronic permittivity can be far off.", "The structure's symmetry forbids piezoelectricity.", "For comparison, the crystal was relaxed again and calculated wholly in PBEsol, with a U of 3.5 eV on Ru, without dispersion forces. Its volume there is 1.8% larger. Its gap on the k-mesh is then 1.34 eV. That gives a mean electronic permittivity of 3.42 and a static one of 6.06, with the lowest vibration at 49 cm⁻¹. That relaxation, and any run in PBEsol with phonons or Berry phases, count in this record's times, but not in its values.", "The remaining notes are on the crystal's structure and ground state.", "A distortion to a lower symmetry strains the crystal by up to 1.3% and shifts atoms by up to 0.02 Å, which is averaged out in the structure that is given.", "The ground state leaves out spin–orbit coupling, which is strong on Ru, and can change or remove the moments, and with them the order and any gap."]}, "run_times": {"this_property": ["r²SCAN+rVV10 finite-difference Γ-point phonons with their ground state (18 atoms, 81 k-points, spin-polarised): 14 min on 16 vCPUs (Intel Xeon).", "r²SCAN+rVV10 single point with Berry-phase polarisation, 17 runs (18 atoms, 6×6×6 k-mesh, spin-polarised): 18 s to 7.0 min each on 16 vCPUs, summing to 50 min.", "HSE06 single point (18 atoms, 18 k-points, spin-polarised): 57 s on 16 vCPUs (Intel Xeon).", "HSE06 DFPT permittivity and Born charges with their ground state (18 atoms, 18 k-points, further k-points of its own for the field's response, spin-polarised): 12 min on 32 vCPUs (Intel Xeon).", "PBEsol+U single point, 4 runs (18 atoms, spin-polarised): from 8 s (15 k-points, light settings) to 28 s (24 k-points) on 4 vCPUs (AMD EPYC), summing to 62 s.", "PBEsol+U single point (18 atoms, 81 k-points, spin-polarised): 13 s on 16 vCPUs (AMD EPYC).", "PBEsol+U search for the lowest filling of the orbitals, 2 runs (18 atoms, 4 k-points, spin-polarised, light settings): 13 to 87 s each on 4 vCPUs (AMD EPYC).", "PBEsol+U relaxation (18 atoms, 24 k-points, spin-polarised, 5 steps): 13 s on 16 vCPUs (AMD EPYC).", "PBEsol+U single point with band energies, 2 runs (18 atoms, 81 k-points, spin-polarised): 12 s (bands at 5 k-points) and 27 s (bands at 56 k-points) on 16 vCPUs (AMD EPYC).", "PBEsol+U DFPT Γ-point phonons, permittivity and Born charges with their ground state (18 atoms, 64 k-points, 64-point k-mesh for the field's response in a reduced basis, spin-polarised): 82 min on 16 vCPUs (Intel Xeon).", "Together these used 46 vCPU-hours."]}}